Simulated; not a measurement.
{"formula": "LiNiU2S5", "space_group": "Cmc2_1", "property": "Bader charges", "method": {"name": "r²SCAN, with Bader's analysis of the density", "program": "our DFT code", "known_error": "In our tests on over 100 crystals, our DFT code's and VASP's mean charges of an element differed by 0.01 e in the median, and by about 0.3 e at most, in perchlorates, where our DFT code's match a calculation with all the electrons."}, "notes": ["Sites are numbered by element in the order of the structure's list, and are given only where an element's atoms differ by 0.05 e or more.", "A Bader charge is not an oxidation state: in a salt it's usually smaller, and in an alloy it also counts how the atoms share the space.", "Our own script averages the atoms' charges, and gives any maximum of the density on a bond between two like atoms of a non-metal or metalloid to those atoms.", "Electrons between the atoms, as in an electride, count as an atom's unless the density has a maximum there.", "The values leave out spin–orbit coupling.", "The remaining notes are on the crystal's structure and ground state.", "A partly filled 5f shell has several states in r²SCAN, and a calculation can end in one that is up to 0.1 eV per atom above the lowest, with another gap and another ranking of the magnetic orders.", "The ground state's moments on uranium are the spins alone, without the orbital moments that spin–orbit coupling brings. The real moments on uranium, and their order, may be quite different, or they may vanish.", "r²SCAN puts the filled 5f levels of uranium too high and the empty ones too low, which can close a gap.", "Without a U, r²SCAN can turn an insulating sulfide or selenide with moments into a metal, as r²SCAN did GaV₄S₈ in our tests, though most such metals had no gap in HSE06 either.", "r²SCAN can give a metal moments that are too large, or that the real one lacks, and can choose the wrong order."], "caution": "The crystal's structure or ground state is in some doubt; see the notes after the results.", "structure": {"cell": {"a": 3.809, "b": 15.851, "c": 11.29}, "sites": [["Li", "4a", 0, 0.1771, 0], ["Ni", "4a", 0, 0.4487, 0.39], ["U", "4a", 0, 0.1226, 0.3108], ["U", "4a", 0, 0.1252, 0.6666], ["S", "4a", 0, 0.0115, 0.9718], ["S", "4a", 0, 0.3065, 0.6578], ["S", "4a", 0, 0.315, 0.3254], ["S", "4a", 0, 0.3347, 0.9886], ["S", "4a", 0, 0.4952, 0.7132]], "relaxed_in": "r²SCAN", "starting_structure": "a calculated one from the Alexandria database"}, "values": {"mean_charges_e": {"Li": 0.9, "Ni": 0.53, "U": 2.04, "S": -1.1}, "charges_of_unlike_sites_e": {"S1": -0.98, "S2": -1.18, "S3": -1.11, "S4": -1.21, "S5": -1.03}, "mean_basin_volumes_Å3": {"Li": 3.6, "Ni": 11.8, "U": 19.1, "S": 23.4}}, "ground_state": {"method": "r²SCAN", "program": "our DFT code", "energy_above_hull_meV_per_atom": 37, "magnetic_order": "antiferromagnetic", "kind_of_order_is_decided_in_this_method": false}, "notes_on_the_results": {"notes": ["The remaining notes are on the crystal's structure and ground state.", "The magnetic order is undecided, since the lowest states are too close to rank with confidence."]}, "run_times": {"this_property": ["Our DFT code, r²SCAN single point with Bader charges (36 atoms, 162 k-points, spin-polarised): 15 min on 16 vCPUs (Intel Xeon)."]}}